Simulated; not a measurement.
{"formula": "SrAg5Te4", "space_group": "Immm", "property": "orbital make-up of the electronic states", "method": {"name": "r²SCAN+rVV10, with Löwdin's projections of the states", "program": "our DFT code", "known_error": "In our tests on 61 crystals, our DFT code and VASP agreed within 0.05 eV on a centre and 1 point on a share nine times in ten, but another choice of orbitals often changes a share by 10 to 60% of itself, and typically moves a centre by 0.1 eV, or by 0.3 for an early metal's d and 0.7 for a metal's p."}, "notes": ["Our DFT code projects the states on free atoms' orbitals, made orthogonal by Löwdin's method, and our own script averages over energy, so counts and shares are approximate.", "A shell's centre is the mean energy of the middle 80% of its filled states, over all its element's atoms, and its marks are the means around their 10% and 90% points. Its count includes its share of the bonds, so a formally empty shell has one too.", "Energies are from the Fermi level, and states are counted down to −12 eV, or −17 for Te 5s and Te 5p. A shell may have gaps between its marks, so its centre is a mean and needn't be a level. Weight in a distant band can pull a mark far out, and the centre too.", "Densities of states are of both spins, and are converged to about 5%, except beside narrow peaks and in dips. Those at the Fermi level are averaged over about 0.1 eV, so beside a steep edge they take in its tail.", "The rest of the states lies in shells that aren't named, such as most elements' outer s, or in no orbital, as between the atoms. Most metals' empty p shells aren't projected on, so their neighbours' counts and shares take in part of that weight.", "The empty d shell of Sr is projected on for the shares, and not for the counts.", "The d shell of Sr is wide enough to take in part of the neighbours' states, so its weight at the Fermi level can be too high.", "These states are calculated without spin–orbit coupling, which would split Te 5p."], "structure": {"cell": {"a": 4.452, "b": 8.49, "c": 14.527}, "sites": [["Ag", "2a", 0, 0, 0], ["Ag", "8l", 0, 0.1893, 0.3168], ["Sr", "2d", 0.5, 0, 0.5], ["Te", "4h", 0, 0.284, 0.5], ["Te", "4j", 0.5, 0, 0.2642]], "relaxed_in": "r²SCAN+rVV10", "starting_structure": "a calculated one from the Alexandria database"}, "values": {"filled_shells": {"Ag 4d": {"electrons_per_atom": 9.9, "centre_eV": -4.19, "lower_mark_eV": -5.1, "upper_mark_eV": -2.9}, "Te 5s": {"electrons_per_atom": 1.8, "centre_eV": -11.24, "lower_mark_eV": -11.6, "upper_mark_eV": -7.7}, "Te 5p": {"electrons_per_atom": 4.9, "centre_eV": -2.61, "lower_mark_eV": -5.2, "upper_mark_eV": -0.5}}, "states_at_the_fermi_level_per_eV_per_atom": 0.47, "mean_states_per_eV_per_atom_in_ranges_from_the_fermi_level": {"−1.5 to 0 eV": 0.58, "−0.3 to 0 eV": 0.59, "0 to 0.3 eV": 0.28, "0 to 1.5 eV": 0.072}, "shares_at_the_fermi_level_percent": {"Te 5p": 72, "Ag 4d": 18, "Sr 4d": 4, "Te 5s": 3, "the rest": 4}, "states_at_the_fermi_level_per_eV_per_atom_of_its_element": {"Ag 4d": 0.17, "Sr 4d": 0.19, "Te 5s": 0.03, "Te 5p": 0.85}}, "ground_state": {"method": "r²SCAN+rVV10", "program": "our DFT code", "energy_above_hull_meV_per_atom": 94, "magnetic_order": "none"}, "notes_on_the_results": {"notes": ["Within 1.5 eV of the Fermi level the density of states, per eV and atom and averaged over about 0.1 eV, is highest (0.70) at the lower end of that range. Unaveraged, it is under 0.002, as in a gap or a very light band, from about +0.58 to +0.88 eV."]}, "run_times": {"this_property": ["Our DFT code, r²SCAN+rVV10 single point with density of states, 2 runs (10 atoms, 8×8×8 k-mesh, 16×16×16 k-mesh for the density of states): 49 s to 1.9 min each on 16 vCPUs.", "Of these, the runs added for the analysis of the shells (methods run: r²SCAN+rVV10) used 13 vCPU-minutes.", "Of these, the runs added for the analysis of the Fermi level (methods run: r²SCAN+rVV10) used 30 vCPU-minutes.", "A calculation may also rest on runs that weren't added for it."]}}